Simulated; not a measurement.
{"title": "On bare wurtzite ZnO(10-10), CH₃COCl hands one Cl to one Zn atom, while the rest of it bonds to an O atom", "sort": "barrier of a ligand's transfer to an oxide", "process": "A model of a step in thermal atomic layer etching. Materials and reagents are varied systematically, so this pair needn't be a known or workable etch.", "equation": "O* + CH₃COCl → O–CO(CH₃)* + Cl*", "notation": "A star marks what is bound to the surface. Each gas is the one written molecule, though some would condense or form dimers, as those of Al and Ga do strongly.", "surface": "bare wurtzite ZnO(10-10). The reacting atom is one of the top Zn atoms, chosen for its low coordination. It starts with 3 O as neighbours. Only paths that hand the ligand to that atom were searched.", "series": [{"series": "On oxides, CH₃COCl hands one Cl to a metal atom, while the rest of it bonds to an O atom", "what_changes": "the surface", "here": "bare wurtzite ZnO(10-10)"}, {"series": "On bare wurtzite ZnO(10-10), a reagent hands one Cl to one Zn atom, while the rest of it bonds to an O atom", "what_changes": "the reagent", "here": "CH₃COCl"}, {"series": "On bare wurtzite ZnO(10-10), a compound of C hands one Cl to one Zn atom, while the rest of it bonds to an O atom", "what_changes": "the ligands that stay", "here": "CH₃COCl"}], "method": {"slab": "The slab was cut from the bulk crystal, with 4 bilayers, of which the lowest 2 are held. Its back is bare and relaxed. For this record DFT relaxed all but the 64 held atoms of the slab's 128 (Zn₆₄O₆₄), in a periodic cell of 12.23 by 12.23 Å at 116° (1.34 nm²) that is 27.5 Å high.", "dft": "Plane-wave PAW DFT, with a cutoff of 540 eV (around which the plane waves fade out), the Γ point alone, Gaussian smearing of 0.02 eV and a dipole correction. Each gas is one molecule in a box, at the same cutoff. Structures were converged on r²SCAN+rVV10's own forces, to 0.03 eV/Å unless a doubt says otherwise, by our optimiser, in which a learned potential only chooses the next point. Each energy is then a single point with a search for lower electronic states, magnetic ones included. The values in HSE06-D3(BJ), rev-vdW-DF2, RPBE and ωB97M-V are such single points on r²SCAN+rVV10's structures, and not those methods' own minima or saddles. RPBE has no dispersion term, so can put a state that dispersion binds, as it does a large adsorbed molecule, far too high.", "search": "Paths were searched with the potential PET-MAD (PET-MAD-S 1.6, learned from r²SCAN without spin), with D3(BJ) added. From 8 choices of reacting atoms it relaxed 196 poses with the bonds half made, tried to climb from 16 of them to saddles, and drove the bonds from 20 other starts, and found 19 paths, repeats included. The choices were of these sorts: C goes to a bridging O of the same Zn atom; C goes to a bridging O that isn't bonded to that Zn atom. One of the lowest paths was then tried in DFT. A lower path, or another reaction altogether, may exist. Any barrier between the gas and the path's start wasn't searched for in DFT.", "zero_point_terms": "They are harmonic, from the vibrations of 15 atoms at and around the reacting bonds, with all the others held."}, "known_errors": ["This sort of step hasn't been checked against measurements on surfaces.", "A search with twice the effort and another seed led DFT to a highest saddle or a product over 0.1 eV lower in 8 of 28 repeated cases (by up to 1.19 eV), and to another sort of outcome in 3. On bare oxides alone, it found a lower one in 4 of 7. A finer k-mesh changed 14 cases' energies by 0.003 eV on average (0.4% of their mean size), and by at most 0.01.", "Molecules and crystals passed our check of the changes between like cases, against measured or tabulated enthalpies, which include the vibrations that these energies lack. r²SCAN+rVV10's mean errors, with their shares of the enthalpies' mean size, were 0.17 eV (5%) for 19 sublimations of halides, 0.10 eV (9%) for 13 gaseous dimers and adducts, 0.31 eV (33%) for 9 gas reactions that each exchange two to four F for Cl (half of it from InF₃ alone) and 0.33 eV (35%) for 4 reactions that form gaseous acetylacetonates. In the first two groups its values mostly lie above the enthalpies. On r²SCAN+rVV10's structures the four shares were 4, 8, 50 and 52% in HSE06-D3(BJ); 11, 10, 39 and 46% in rev-vdW-DF2; 43, 42, 41 and 53% in RPBE; 4, 5, 35 and 24% in ωB97M-V.", "Energies are electronic ones, extrapolated to no smearing, with no zero-point, thermal or entropy terms and no spin–orbit coupling. They hold for this slab and coverage, and the slab's size wasn't varied for this case.", "Products in which the halogen has also taken the site of one of the surface's O weren't sought, so the series leave out the few that turned up. "], "reacting_bonds": {"site_and_mechanism": "C goes to a bridging O that isn't bonded to that Zn atom", "bonds_to_form": ["Cl131–Zn115", "C129–O128"], "bonds_to_break": ["C129–Cl131"]}, "outcome": "No barrier was found along this path. DFT followed it downhill to the reacted state. It starts 0.39 eV below the reactants apart, with the gas's nearest atom 3.2 Å from one of the surface's. That took a rough scan of the bonds' lengths out of a shallow minimum, which rose by no more than 0.01 eV. The gas can also stay whole, as the adsorbed complex, and the barrier from that is unknown.", "values": [{"quantity": "barrier from the path's start to its end", "definition": "No saddle was found, in r²SCAN+rVV10. The other methods didn't test that.", "eV": {"r²SCAN+rVV10": 0.0}}, {"quantity": "adsorption energy", "definition": "The energy of the adsorbed complex less that of the reactants apart. It's negative where the gas binds, before it reacts. Only places near the reacting sites were searched.", "eV": {"r²SCAN+rVV10": -1.02, "HSE06-D3(BJ)": -0.91, "rev-vdW-DF2": -0.78, "RPBE": 0.05, "ωB97M-V": -0.97}, "agreement": "The slab's 4 methods with dispersion agree on the sign, and span 0.24 eV, or 24% of r²SCAN+rVV10's value. RPBE, without dispersion, has the opposite sign to r²SCAN+rVV10.", "zero_point_term_to_add_eV": {"r²SCAN+rVV10": 0.03}}, {"quantity": "reaction energy", "definition": "The energy of the path's end less that of the reactants apart. It's negative where the step releases energy. The product is the minimum in which this path ends, and may not be the lowest.", "eV": {"r²SCAN+rVV10": -2.97, "HSE06-D3(BJ)": -3.03, "rev-vdW-DF2": -2.54, "RPBE": -1.77, "ωB97M-V": -3.14}, "agreement": "The slab's 4 methods with dispersion agree on the sign, and span 0.60 eV, or 20% of r²SCAN+rVV10's value. RPBE, without dispersion, has the same sign as r²SCAN+rVV10.", "zero_point_term_to_add_eV": {"r²SCAN+rVV10": 0.06}}, {"quantity": "reaction energy to the lowest product found", "definition": "The same equation's energy, to the lowest product of a separate search over sites and conformers, which a learned potential proposed and DFT relaxed. No path to that product was calculated. This case's series take this value. Its route or site: C goes to a bridging O of the same Zn atom. In it Zn115 is bonded to O110, O107, O123 and Cl131; O123 is bonded to C129, Zn102, Zn99 and Zn115; C129 is bonded to O130, O123 and C132; Cl131 is bonded to Zn115 and Zn116.", "eV": {"r²SCAN+rVV10": -3.07, "HSE06-D3(BJ)": -3.11, "rev-vdW-DF2": -2.71, "RPBE": -1.89, "ωB97M-V": -3.24}, "agreement": "The slab's 4 methods with dispersion agree on the sign, and span 0.53 eV, or 17% of r²SCAN+rVV10's value. RPBE, without dispersion, has the same sign as r²SCAN+rVV10."}], "states": {"about": "All of these are r²SCAN+rVV10's, unless a key names another method. An atom's number is its place in the cell, and a bonded neighbour is any atom within about 1.3 times the sum of the covalent radii, which at a saddle can be a mere contact. Energies count from the surface before the step, with any arriving gas far away. Stiff vibrations are the harmonic ones above 1300 cm⁻¹, of the atoms around the reacting bonds alone. A slab's gap and edges are those of the whole thin slab at its k-points, surface states and underside included, so they aren't the material's own. Where a molecule has no bound empty level, its LUMO is a state of its box. The dipole is the whole cell's, and is positive where its positive end is on top.", "in_order": [{"state": "the surface before the step", "is": "a minimum", "bonded_neighbours_Å": {"Zn115": "O123 1.84, O107 1.91, O110 1.91", "O128": "Zn120 1.84, Zn103 1.91, Zn104 1.91"}, "bader_charges_e": {"Zn115": 1.25, "O128": -1.24}, "gap_eV": {"r²SCAN+rVV10": 1.26, "HSE06-D3(BJ)": 2.55}, "band_edges_from_the_vacuum_eV": {"r²SCAN+rVV10": {"highest_filled": -5.9, "lowest_empty": -4.64}, "HSE06-D3(BJ)": {"highest_filled": -6.71, "lowest_empty": -4.16}}, "dipole_e_Å": -0.02}, {"state": "the arriving gas", "is": "a molecule of C₂H₃OCl", "lengths_Å": {"C129–Cl131": 1.81}, "stiff_vibrations_per_cm": [1376, 1458, 1460, 1877, 3052, 3125, 3157], "bonded_neighbours_Å": {"C129": "O130 1.18, C132 1.49, Cl131 1.81", "Cl131": "C129 1.81"}, "bader_charges_e": {"C129": 1.24, "Cl131": -0.28}, "homo_lumo_gap_eV": {"r²SCAN+rVV10": 5.43, "HSE06-D3(BJ)": 6.7}}, {"state": "the adsorbed complex", "is": "a minimum off the path, the lowest that was found with the gas whole, which may lie at another site", "energy_eV": -1.02, "lengths_Å": {"C129–Cl131": 1.84, "O130–Zn116": 2.2, "Cl131–Zn115": 2.61}, "stiff_vibrations_per_cm": [1365, 1434, 1451, 1828, 2968, 3092, 3170], "bonded_neighbours_Å": {"Zn115": "O123 1.86, O107 1.93, O110 1.94, Cl131 2.61", "Zn116": "O124 1.86, O108 1.94, O107 1.95, O130 2.20", "C129": "O130 1.19, C132 1.47, Cl131 1.84", "O130": "C129 1.19, Zn116 2.20", "Cl131": "C129 1.84, Zn115 2.61"}, "bader_charges_e": {"Zn115": 1.25, "Zn116": 1.3, "C129": 1.2, "O130": -1.19, "Cl131": -0.27, "sum over the atoms from the gas": 0.04}, "gap_eV": {"r²SCAN+rVV10": 1.27, "HSE06-D3(BJ)": 2.56}, "dipole_e_Å": 0.53, "other_bonds_since_the_reactants": "Zn116–O130 formed"}, {"state": "the path's start", "is": "no minimum, but the point from which DFT's free relaxation began, as the potential's search placed it", "energy_eV": -0.39, "lengths_Å": {"Cl131–Zn115": 3.55, "C129–O128": 3.19, "C129–Cl131": 1.84}}, {"state": "the path's end", "is": "a minimum", "energy_eV": -2.97, "lengths_Å": {"Cl131–Zn115": 2.4, "C129–O128": 1.3, "C129–Cl131": 3.78}, "stiff_vibrations_per_cm": [1359, 1388, 1439, 1472, 1564, 3050, 3125, 3154], "bonded_neighbours_Å": {"Zn115": "O123 1.88, O107 1.98, O110 2.02, Cl131 2.40", "O128": "C129 1.30, Zn103 2.06, Zn104 2.12", "C129": "O130 1.25, O128 1.30, C132 1.49", "Cl131": "Zn116 2.36, Zn115 2.40"}, "bader_charges_e": {"Zn115": 1.27, "O128": -1.3, "C129": 1.65, "Cl131": -0.64, "sum over the atoms from the gas": -0.04}, "gap_eV": {"r²SCAN+rVV10": 1.3, "HSE06-D3(BJ)": 2.59}, "dipole_e_Å": 0.0, "other_bonds_since_the_reactants": "Zn116–Cl131, Zn120–O125 and Zn120–O130 formed, and Zn120–O128 parted"}]}, "structures": {"about": "Positions in Å of the reacting groups and the atoms that hold them, with the vacuum along +z. The minima and saddles are r²SCAN+rVV10's. The slab is periodic in its plane, so two bonded atoms may be printed a cell apart.", "the path's start": "Zn103 -7.17 8.25 14.52; Zn104 -5.47 10.97 14.54; O107 -3.80 9.94 14.37; O110 -5.50 7.22 14.37; Zn115 -3.97 8.16 15.06; Zn116 -2.26 10.89 14.98; Zn120 -8.39 10.91 14.96; O123 -2.42 7.19 15.34; O128 -6.87 9.94 15.35; C129 -6.76 10.16 18.53; O130 -6.63 11.32 18.38; Cl131 -5.35 9.03 18.21; C132 -7.96 9.41 19.01; H133 -7.70 8.90 19.95; H134 -8.78 10.11 19.18; H135 -8.23 8.64 18.29", "the path's end": "Zn103 -7.15 8.14 14.37; Zn104 -5.38 11.03 14.42; O107 -3.82 9.94 14.21; O110 -5.42 7.29 14.45; Zn115 -3.92 8.32 15.34; Zn116 -2.43 10.82 15.35; Zn120 -9.23 11.45 15.33; O123 -2.42 7.20 15.30; O128 -6.87 9.90 15.41; C129 -7.37 9.94 16.60; O130 -8.30 10.73 16.89; Cl131 -3.63 9.87 17.15; C132 -6.87 9.03 17.66; H133 -6.24 9.60 18.34; H134 -7.71 8.63 18.23; H135 -6.28 8.21 17.25"}, "run_times": ["search for a molecule's low forms with the learned potential OrbMol-v2 (7 atoms): 15 s on 8 vCPUs (AMD EPYC).", "search for the step's paths with the learned potential PET-MAD and D3(BJ) (135 atoms): 2,897 s on 16 vCPUs (AMD EPYC).", "r²SCAN+rVV10 relaxation, with the learned potential PET-MAD choosing the steps, 9 runs (128 to 135 atoms): 51 to 116 s each on 16 vCPUs (AMD EPYC, Intel Xeon).", "r²SCAN+rVV10 single point, with a search for lower electronic states, 11 runs (128 to 135 atoms): 78 to 173 s each on 16 vCPUs (AMD EPYC, Intel Xeon, Intel Xeon 6975P-C).", "r²SCAN+rVV10 relaxation of a molecule in the DFT code, with the learned potential PET-MAD choosing the steps (7 atoms): 32 s on 8 vCPUs (AMD EPYC).", "r²SCAN+rVV10 single point of a molecule in the DFT code, with a search for lower electronic states (7 atoms): 34 s on 8 vCPUs (AMD EPYC).", "r²SCAN+rVV10 search for saddles and their ends in the DFT code, with the learned potential PET-MAD choosing the steps (135 atoms): 704 s on 16 vCPUs (Intel Xeon).", "search for the lowest product with the learned potential PET-MAD and D3(BJ) (135 atoms): 391 s on 16 vCPUs (AMD EPYC).", "rev-vdW-DF2 single point, with a search for lower electronic states, 2 runs (128 to 135 atoms): 66 to 143 s each on 16 vCPUs (AMD EPYC, Intel Xeon).", "RPBE single point, with a search for lower electronic states, 2 runs (128 to 135 atoms): 46 to 65 s each on 16 vCPUs (AMD EPYC, Intel Xeon).", "HSE06-D3(BJ) single point, with a search for lower electronic states, 2 runs (128 to 135 atoms): 14 to 17 s each on one H100.", "ωB97M-V single point, with a search for lower electronic states, 2 runs (128 to 135 atoms): 30 to 33 s each on one H100.", "rev-vdW-DF2 single point of a molecule in the DFT code, with a search for lower electronic states (7 atoms): 28 s on 8 vCPUs (AMD EPYC).", "RPBE single point of a molecule in the DFT code, with a search for lower electronic states (7 atoms): 12 s on 8 vCPUs (AMD EPYC).", "HSE06-D3(BJ) single point of a molecule in the DFT code, with a search for lower electronic states (7 atoms): 30 s on 8 vCPUs (AMD EPYC).", "ωB97M-V single point of a molecule in the DFT code, with a search for lower electronic states (7 atoms): 135 s on 8 vCPUs (AMD EPYC).", "rev-vdW-DF2 single points on 2 structures in the DFT code, with a search for lower electronic states (135 atoms): 166 s on 16 vCPUs (AMD EPYC).", "RPBE single points on 2 structures in the DFT code, with a search for lower electronic states (135 atoms): 294 s on 16 vCPUs (Intel Xeon).", "HSE06-D3(BJ) single points on 2 structures in the DFT code, with a search for lower electronic states (135 atoms): 36 s on one H100.", "ωB97M-V single points on 2 structures in the DFT code, with a search for lower electronic states (135 atoms): 67 s on one H100.", "r²SCAN+rVV10 force constants by finite differences in the DFT code, 3 runs (128 to 135 atoms): 651 to 1,453 s each on 16 vCPUs (Intel Xeon).", "r²SCAN+rVV10 force constants by finite differences in the DFT code (7 atoms): 194 s on 8 vCPUs (AMD EPYC)."]}